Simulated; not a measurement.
{"formula": "NaZn(CO3)(OH)", "space_group": "Pc", "property": "Pockels effect", "method": {"name": "r²SCAN perturbation theory for χ⁽²⁾, the Raman tensors, the Born charges and the vibrations at Γ, in a clamped cell at 0 K and at low optical frequency", "program": "The DFT code, with our own scripts for combining those by Veithen, Gonze and Ghosez's formula", "known_error": "In our tests on ten bulk crystals with gaps over 1.5 eV in r²SCAN, a main entry was typically 16% from the measured one and 0.6 to 1.3 times it, but three or four times off against films of AlN and GaN, and other entries were rougher."}, "notes": ["r is in Voigt's notation, with x along a, y along b and z normal to both. Symmetry gives the entries that aren't listed, and all change sign in the inverted crystal.", "Each largest value is over all polarisations of the light and directions of the field. The field's sense, which isn't given, is the one that makes r positive, and its parts' signs follow that.", "A field E changes the refractive index n by −n³rE/2.", "The groups that contain hydrogen are held in one orientation here. In a real crystal such groups often turn or are disordered, which can average their share of the effect away.", "The electrons' and the ions' parts are given for the six largest entries only.", "r²SCAN can make the gap of an oxide of Zn far too narrow and the electrons' response too large, as in our tests it made ZnO's d₃₃ three times what Zu et al. (arXiv:2304.14532) measured.", "The remaining notes are on the crystal's structure and ground state.", "The gap in r²SCAN is typically 20 to 30% too narrow, by our tests."], "values": {"largest_r_pm_per_V": 3.36, "largest_n3r_pm_per_V": 14.3, "largest_n3r_over_the_permittivity_along_the_field_pm_per_V": 1.88, "of_the_largest_r": {"light_polarised": "along b", "field": "at θ = 19° from z and φ = 0° from x", "electrons_part_pm_per_V": 1.01, "ions_part_pm_per_V": 2.35, "clamped_permittivity_along_the_field": 8.55, "vibrations_that_give_most": [{"frequency_cm-1": 133, "part_pm_per_V": 0.8, "kinetic_energy": "52% on Na and 37% on O"}, {"frequency_cm-1": 71, "part_pm_per_V": -0.53, "kinetic_energy": "41% on Zn, 30% on O and 26% on Na"}, {"frequency_cm-1": 102, "part_pm_per_V": 0.52, "kinetic_energy": "49% on O, 24% on Zn and 24% on Na"}]}, "of_the_largest_n3r_over_the_permittivity": {"light_polarised": "at θ = 67° from z and φ = 75° from x", "field": "at θ = 60° from z and φ = 56° from x", "refractive_index": 1.615, "r_pm_per_V": 3.1, "electrons_part_pm_per_V": 0.96, "ions_part_pm_per_V": 2.14, "clamped_permittivity_along_the_field": 6.96, "vibrations_that_give_most": [{"frequency_cm-1": 120, "part_pm_per_V": 0.33, "kinetic_energy": "40% on Zn, 35% on O and 17% on Na"}, {"frequency_cm-1": 122, "part_pm_per_V": 0.29, "kinetic_energy": "56% on Zn, 29% on O and 13% on Na"}]}, "r_pm_per_V": {"r23": 3.19, "r42": 2.37, "r33": -2.36, "r62": 1.08, "r21": 1.07, "r13": 0.99, "r31": 0.4, "r51": 0.32, "r11": -0.25, "r53": 0.22}, "electrons_parts_pm_per_V": {"r23": 1.05, "r42": 1.02, "r33": -0.74, "r62": 0.06, "r21": 0.04, "r13": 0.01}, "ions_parts_pm_per_V": {"r23": 2.14, "r42": 1.35, "r33": -1.62, "r62": 1.02, "r21": 1.04, "r13": 0.98}, "refractive_indices_for_light_polarised": {"at θ = 81° from z and φ = 0° from x": 1.546, "along b": 1.618, "along c": 1.651}}, "structure": {"cell": {"a": 3.36, "b": 5.452, "c": 9.245, "beta": 98.29}, "sites": [["Na", "2a", 0, 0.1647, 0], ["Zn", "2a", 0.4215, 0.3421, 0.3855], ["H", "2a", 0.8173, 0.0871, 0.2593], ["C", "2a", 0.4619, 0.2862, 0.6756], ["O", "2a", 0.3901, 0.4725, 0.5891], ["O", "2a", 0.4553, 0.313, 0.8143], ["O", "2a", 0.5397, 0.0774, 0.6235], ["O", "2a", 0.907, 0.1859, 0.3466]], "relaxed_in": "r²SCAN", "starting_structure": "a calculated one from the Open Quantum Materials Database"}, "ground_state": {"method": "r²SCAN", "program": "dft", "energy_above_hull_meV_per_atom": 0, "magnetic_order": "none"}, "notes_on_the_results": {"notes": ["The electrons' response keeps r²SCAN's own gap, which is about 4.3 eV on its k-mesh, though a mesh can miss the band edges. The cell is clamped, as above its acoustic resonances, so the part that a piezoelectric strain adds is left out.", "The product n³r is largest for about the same light and field as r."]}, "run_times": {"this_property": ["r²SCAN DFPT Raman tensors and χ⁽²⁾ with their ground state (16 atoms, 30 k-points, 105-point k-mesh for the density and further k-points of its own for the field's response): 24 s on 16 vCPUs (AMD EPYC).", "r²SCAN DFPT Γ-point phonons, permittivity and Born charges with their ground state (16 atoms, 60 k-points, further k-points of its own for the field's response): 42 s on 16 vCPUs (AMD EPYC).", "Together these used 18 vCPU-minutes."]}}